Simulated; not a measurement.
{"formula": "NaLi2Ru6O12", "space_group": "P-6", "property": "magnetic moments under pressure", "method": {"name": "r²SCAN, from cells of slightly less and more volume with the shape and atoms relaxed, at 0 K", "program": "dft", "known_error": "In our tests of r²SCAN on three strongly magnetic metals, the net moment's fall with pressure was within 12% of the measured one in two of them, but three times too small in YFe₂, and in 29 crystals whose d ln m/d ln V was 1 or more, another meta-GGA found no magnetic order in half, and typically differed by a factor of two in the rest."}, "notes": ["The remaining notes are on the crystal's structure and ground state.", "Without a U, r²SCAN can turn an insulating oxide or halide with moments into a metal.", "r²SCAN can give a metal moments that are too large, or that the real one lacks, and can choose the wrong order."], "caution": "The crystal's structure or ground state is in some doubt; see the notes after the results.", "values": {"log_moment_slope_with_log_volume": 0.89, "hydrostatic_bulk_modulus_GPa": 176}, "structure": {"cell": {"a": 9.425, "c": 2.743}, "sites": [["Na", "1a", 0, 0, 0], ["Li", "1c", "1/3", "2/3", 0], ["Li", "1f", "2/3", "1/3", 0.5], ["Ru", "3j", 0.0151, 0.3535, 0], ["Ru", "3k", 0.3608, 0.346, 0.5], ["O", "3j", 0.1112, 0.8061, 0], ["O", "3j", 0.5463, 0.4122, 0], ["O", "3k", 0.1323, 0.5382, 0.5], ["O", "3k", 0.2804, 0.103, 0.5]], "relaxed_in": "r²SCAN", "starting_structure": "a calculated one from the Materials Project"}, "ground_state": {"method": "r²SCAN", "program": "dft", "energy_above_hull_meV_per_atom": 46, "magnetic_order": "ferrimagnetic"}, "notes_on_the_results": {"notes": ["With 2% less and more volume (steps of 0.02 in ln V), and the shape and atoms relaxed, in the same magnetic order, the pressure changes by +3.67 and −3.37 GPa, which is a bulk modulus of 176 GPa. Each 1% of volume changes a by 0.31% and c by 0.38%.", "The integral of the spin density's size, which is 0.17 μB per atom, changes by −1.53% when squeezed and by +2.03% when stretched, so d ln m/d ln V is 0.89. The net moment changes by +0.001 and +0.016 μB per formula unit.", "The remaining notes are on the crystal's structure and ground state.", "The crystal's relaxation moved far from the starting structure.", "The crystal's relaxation began in space group P-3 with 21 atoms in the primitive cell, and didn't keep that symmetry.", "Another structure of this formula, one from the Materials Project in space group P-1, lies 33 meV per atom below the crystal.", "The ground state leaves out spin–orbit coupling, which is strong on Ru, and can change or remove the moments, and with them the order and any gap."]}, "run_times": {"this_property": ["r²SCAN relaxation in a fixed cell, 11 runs (21 atoms, 450 k-points, spin-polarised): from 4.0 min (3 steps) to 13 min (12 steps) on 16 vCPUs (AMD EPYC), summing to 70 min."]}}